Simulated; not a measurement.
{"formula": "KMgAsO4·6H2O", "space_group": "Pmn2_1", "property": "band gap under pressure", "method": {"name": "r²SCAN+rVV10, from cells of slightly less and more volume with the shape and atoms relaxed, at 0 K", "program": "dft", "known_error": "In our tests of r²SCAN on nine mostly stiff crystals without moments, the gap's dE/d ln V was on average 1.0 eV from the measured one and its dE/dP 7 meV per GPa, though a soft crystal's error per GPa can be many times that."}, "notes": ["Its molecules, chains or layers are only weakly bound to one another, so the modulus, and any slope per GPa, is rough.", "The remaining notes are on the crystal's structure and ground state.", "The gap in r²SCAN+rVV10 is typically 20 to 30% too narrow, by our tests."], "caution": "Some of these results are doubtful; see the notes after them.", "structure": {"cell": {"a": 7.19, "b": 6.21, "c": 10.773}, "sites": [["K", "2a", 0, 0.0976, -0.0052], ["Mg", "2a", 0, 0.1382, 0.3254], ["H", "4b", 0.1016, 0.7937, 0.4681], ["H", "4b", 0.1113, 0.4905, 0.1968], ["H", "4b", 0.1812, 0.8937, 0.6961], ["H", "4b", 0.1846, 0.6647, 0.9147], ["H", "4b", 0.1899, 0.2905, 0.5293], ["H", "4b", 0.2446, 0.865, 0.2054], ["As", "2a", 0, 0.501, 0.7235], ["O", "2a", 0, 0.3975, 0.2067], ["O", "2a", 0, 0.505, 0.8803], ["O", "2a", 0, 0.7542, 0.6654], ["O", "2a", 0, 0.8305, 0.4134], ["O", "4b", 0.1928, 0.3741, 0.6712], ["O", "4b", 0.2042, 0.0182, 0.2107], ["O", "4b", 0.2138, 0.2377, 0.4431]], "relaxed_in": "r²SCAN+rVV10", "starting_structure": "a calculated one from the Materials Project"}, "values": {"gap_slope_with_pressure_meV_per_GPa": 92.8, "gap_slope_with_log_volume_eV": -3.79, "least_direct_gap_slope_with_log_volume_eV": -4.6, "hydrostatic_bulk_modulus_GPa": 40.8}, "ground_state": {"method": "r²SCAN+rVV10", "program": "dft", "energy_above_hull_meV_per_atom": 22, "band_gap_eV": 4.68, "magnetic_order": "none"}, "notes_on_the_results": {"notes": ["With 2% less and more volume (steps of 0.02 in ln V), and the shape and atoms relaxed, the pressure changes by +0.84 and −0.79 GPa, which is a bulk modulus of 40.8 GPa. Each 1% of volume changes a by 0.17%, b by 0.25% and c by 0.58%.", "The r²SCAN+rVV10 gap changes by +74 meV when squeezed and by −78 meV when stretched, so dE/d ln V is −3.79 eV and dE/dP is 92.8 meV per GPa.", "The least direct gap changes by +91 meV when squeezed and by −93 meV when stretched, so its dE/d ln V is −4.60 eV and its dE/dP is 112.7 meV per GPa.", "A small strain leads to a lower energy, so the structure may be unstable, and these results are for it with its symmetry kept."]}, "run_times": {"this_property": ["r²SCAN+rVV10 relaxation in a fixed cell, 6 runs (50 atoms, 90 k-points): from 31 s (1 step) to 67 s (6 steps) on 16 vCPUs (AMD EPYC), summing to 5.0 min.", "r²SCAN+rVV10 single point with band energies, 3 runs (50 atoms, 24 k-points, bands at 35 k-points): 16 to 22 s each on 16 vCPUs (AMD EPYC), summing to 59 s.", "Together these used 95 vCPU-minutes."]}}